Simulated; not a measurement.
{"formula": "NbPd15Sn4", "space_group": "P4/mmm", "property": "Bader charges", "method": {"name": "r²SCAN, with Bader's analysis of the density", "program": "our DFT code", "known_error": "In our tests on over 100 crystals, our DFT code's and VASP's mean charges of an element differed by 0.01 e in the median, and by about 0.3 e at most, in perchlorates, where our DFT code's match a calculation with all the electrons."}, "notes": ["Sites are numbered by element in the order of the structure's list, and are given only where an element's atoms differ by 0.05 e or more.", "A Bader charge is not an oxidation state: in a salt it's usually smaller, and in an alloy it also counts how the atoms share the space.", "Our own script averages the atoms' charges, and gives any maximum of the density on a bond between two like atoms of a non-metal or metalloid to those atoms.", "Electrons between the atoms, as in an electride, count as an atom's unless the density has a maximum there.", "The values leave out spin–orbit coupling."], "structure": {"cell": {"a": 3.986, "c": 19.978}, "sites": [["Nb", "1a", 0, 0, 0], ["Pd", "1c", 0.5, 0.5, 0], ["Pd", "2e", 0, 0.5, 0.5], ["Pd", "2h", 0.5, 0.5, 0.1961], ["Pd", "2h", 0.5, 0.5, 0.3987], ["Pd", "4i", 0, 0.5, 0.0947], ["Pd", "4i", 0, 0.5, 0.2985], ["Sn", "2g", 0, 0, 0.2013], ["Sn", "2g", 0, 0, 0.4004]], "relaxed_in": "r²SCAN", "starting_structure": "a calculated one from the Alexandria database"}, "values": {"mean_charges_e": {"Nb": 1.55, "Pd": -0.33, "Sn": 0.84}, "charges_of_unlike_sites_e": {"Pd1": -0.43, "Pd2": -0.29, "Pd3": -0.31, "Pd4": -0.3, "Pd5": -0.37, "Pd6": -0.3}, "mean_basin_volumes_Å3": {"Nb": 12.7, "Pd": 16.1, "Sn": 15.7}}, "ground_state": {"method": "r²SCAN", "program": "our DFT code", "energy_above_hull_meV_per_atom": 0, "magnetic_order": "none"}, "run_times": {"this_property": ["Our DFT code, r²SCAN single point with Bader charges (20 atoms, 676 k-points): 29 s on 16 vCPUs (Intel Xeon)."]}}